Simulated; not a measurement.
{"film": "amorphous In–Ga–Zn oxide (In:Ga:Zn = 1:1:2)", "defect": "one added H", "method": "Plane-wave PAW DFT in VASP 6.6.1, with the potentials In_d, Ga_d_GW, Zn, O and H, at 450 eV, in a periodic amorphous cell of about 72 metal atoms, made self-consistent at the one k-point (¼, ¼, ¼). Each run begins with a rough one in PBEsol, which in a charged cell gives a BRMIX warning, as it starts from neutral atoms. Every run is a single point at a structure that r²SCAN relaxed in our DFT code, in a cell that a learned potential had quenched. A defect's structure is a minimum from a search about one site. It needn't be the lowest there, nor its charge the stable one. The cell has one defect for about 100 O, and a uniform background cancels any charge. Its O are matched to the perfect film's by the least movement, which also names any vacant site, and a distance from the defect is from the nearest of that site and its H. r²SCAN and LAK are meta-GGAs, and HSE06 is a screened hybrid. A quadrupole coupling, as NMR sees it, is C_Q = eQV_zz/h, where V_zz is the largest principal value in size of the electric field gradient at the nucleus, with the atoms at rest and no spin. η is that tensor's asymmetry, from 0 to 1, and near 1 the sign of C_Q means little. Q is 2.85783 for ²H, −25.58 for ¹⁷O, 772 for ¹¹⁵In, 107 for ⁷¹Ga and 122 for ⁶⁷Zn, in mb (Pyykkö, Mol. Phys. 116, 1328, 2018), the last good to 8%. The cores are frozen, so their polarisation is left out. The atoms described are any H, any hydroxyl's O, the nearest metal to any H on metal and, where electrons are trapped, the nearby metal or pair of metals whose spheres gain most s electrons in r²SCAN. Beside an H, those must also match the metals that hold the electrons in our DFT code. If that leaves no O or no metal, the most changed one is added, which is that within 4 Å whose 1s level the defect moves most, up or down. In, Ga and Zn count as bonded to O within 2.65, 2.35 and 2.5 Å, and to H within 2.45, 2.2 and 2.25, and H to O within 1.3.", "film's_making": "The film is modelled by 8 cubic, periodic and stoichiometric cells of 162 atoms, with no surface and no hydrogen of their own. A learned potential cooled each from a melt, at 30 K/ps from 1,900 to 700 K, at no pressure. Most compositions were cooled more slowly, but those like this one then tend to crystallise. r²SCAN relaxed the cells to zero pressure, though a cube keeps a shear stress of about 1 GPa, and aged them: it put a vacancy (neutral, and +2) or a proton at each O, or a hydride beside each metal atom, relaxed, undid that and relaxed again, and kept any form that was over 0.04 eV lower with no O–O or metal–metal bond. A wider search can still find lower ones. A sputtered or ALD film isn't made so, and its structure may differ.", "known_errors": "Against PySCF's r²SCAN with all electrons in 11 small molecules, the gradients at In, Ga and Zn were on average 10 to 12% too small with the usual potentials, and 2 to 4% with semicore ones, which free the next s and p shells. With either they were about 4% too small at O, and 3% too large at H. In four cells of amorphous InGaZnO₄, semicore potentials raised In's by 10%, Ga's by 9% and Zn's by 4%. No value here is corrected for that. In five defects' cells with the usual potentials, a cutoff of 600 eV or four k-points moved an element's in r²SCAN by under 1% on average. No larger cell was tried, and no second code has repeated a film.", "lab_check": "Against seven measured couplings of Zn, Ga and O in crystalline oxides and hydroxides, r²SCAN's median miss was 20%, which misses our bar of 15%, LAK's 20% and HSE06's 18%. r²SCAN's were 20 to 26% too small at three Ga, 43% at the one Zn, and up to 17% too large at three O. With semicore potentials, which we tried afterwards, its median miss was 18%. We found none at In or H, or in a film.", "series": "Quadrupole couplings: added H atoms in amorphous In–Ga–Zn oxide (In:Ga:Zn = 1:1:2)", "cell": {"name": "cell 8, site 79", "atoms_with_no_defect": "In18 Ga18 Zn36 O90", "side_Å": 12.73, "film's_density_g/cm³": 5.67}, "charge": "−1", "hydrogen_is": "a hydroxyl", "atoms_within_4_Å_of_the_defect_or_described_below,_by_their_numbers_in_this_cell,_xyz_in_Å": "H 162: 0.00 0.00 0.00; O 90: 0.39 -0.11 -0.89; O 119: -1.23 0.79 1.10; Zn 68: -2.49 0.29 -0.29; Ga 31: -0.10 1.64 -1.94; O 147: -0.74 -2.46 0.27; Zn 57: 0.02 -2.13 -1.49; Ga 30: -0.35 2.45 1.04; Zn 70: 2.34 -0.20 -1.48; Ga 33: -0.37 0.32 2.77; O 94: 0.49 2.76 -0.53; O 79: -1.80 0.74 -2.08; Ga 32: 0.78 -2.54 1.36; O 105: 0.85 1.72 2.33; O 155: 0.53 -1.29 2.84; O 152: 3.26 0.61 -0.01; Zn 71: 2.57 1.58 1.46; O 160: 1.52 1.22 -2.80; O 135: 1.64 -1.82 -2.57; O 140: -3.38 -1.40 -0.20; Ga 27: -2.50 -2.95 0.21; O 153: -1.23 -2.15 -2.99; Ga 20: -1.95 -0.53 -3.42; Zn 63: 1.02 -0.43 -3.82; In 15: 2.59 -3.28 -0.32", "about_this_form": ["Its H is bonded as at charge +1, and metals nearby trap the two further electrons. Except in Ga-rich films with no In, such forms nearly always lie over their site's form at +1 in HSE06, even with the Fermi level at the conduction edge.", "The film doesn't go back once this defect is undone, so its changes include a lasting rearrangement."], "nuclei": [{"nucleus": "²H of atom 162", "is": "a hydroxyl's H", "neighbours_(and_how_many_O_each_metal_has)": "nearest O at 0.973 and 1.82 Å; its O has Zn at 2.04 Å (5 O), Ga at 2.10 Å (5 O), Zn at 2.15 Å (5 O)", "C_Q_MHz": {"r²SCAN": 0.262, "LAK": 0.261, "HSE06": 0.264}, "η": {"r²SCAN": 0.03, "LAK": 0.03, "HSE06": 0.02}}, {"nucleus": "¹⁷O of atom 90", "is": "a hydroxyl's O", "neighbours_(and_how_many_O_each_metal_has)": "Zn at 2.04 Å (5 O), Ga at 2.10 Å (5 O), Zn at 2.15 Å (5 O); H at 0.973 Å", "from_the_defect_Å": 0.97, "in_the_perfect_film": "Ga at 1.82 Å (4 O), In at 2.08 Å (5 O), Zn at 2.10 Å (5 O), Zn at 2.26 Å (5 O)", "moved_from_there_Å": 2.26, "in_the_perfect_film_in_r²SCAN": {"C_Q_MHz": 4.64, "η": 0.38}, "C_Q_MHz": {"r²SCAN": -5.81, "LAK": -6.1, "HSE06": -5.89}, "η": {"r²SCAN": 0.48, "LAK": 0.42, "HSE06": 0.48}}, {"nucleus": "⁷¹Ga of atom 32", "is": "a metal with a share of the trapped electrons", "neighbours": "O at 1.86, 1.87 and 1.95 Å; nearest metal In at 2.58 Å", "from_the_defect_Å": 2.98, "in_the_perfect_film": "O at 1.82, 1.82, 1.84 and 1.88 Å; nearest metal Zn at 2.92 Å", "moved_from_there_Å": 0.36, "s_electrons_gained_in_r²SCAN": 0.1, "in_the_perfect_film_in_r²SCAN": {"C_Q_MHz": -17.2, "η": 0.49}, "C_Q_MHz": {"r²SCAN": 18.7, "LAK": 19.7, "HSE06": 19.7}, "η": {"r²SCAN": 0.55, "LAK": 0.59, "HSE06": 0.57}}, {"nucleus": "¹¹⁵In of atom 15", "is": "a metal with a share of the trapped electrons", "neighbours": "O at 2.14, 2.16, 2.18 and 2.32 Å; nearest metal Ga at 2.58 Å", "from_the_defect_Å": 4.2, "in_the_perfect_film": "O at 2.07, 2.08, 2.13, 2.14 and 2.20 Å; nearest metal Zn at 2.98 Å", "moved_from_there_Å": 0.23, "s_electrons_gained_in_r²SCAN": 0.1, "in_the_perfect_film_in_r²SCAN": {"C_Q_MHz": 233, "η": 0.3}, "C_Q_MHz": {"r²SCAN": 243, "LAK": 249, "HSE06": 259}, "η": {"r²SCAN": 0.68, "LAK": 0.75, "HSE06": 0.72}}], "other_atoms_within_4_Å": {"columns": "the atom (and its neighbours), its distance from the defect in Å, C_Q in MHz in the perfect film in r²SCAN, the same here in r²SCAN, LAK and HSE06, and η here in r²SCAN", "rows": ["O 119 (Ga2Zn) 1.82 5.28 4.84 4.59 4.97 0.33", "Zn 68 (4 O) 2.52 -17.5 12.1 12.3 12.5 0.49", "Ga 31 (5 O, was 4 O) 2.54 9.6 9.3 9.2 9.4 0.64", "O 147 (Ga2Zn) 2.59 4.82 5.16 4.80 5.32 0.61", "Zn 57 (5 O) 2.60 28.3 -23.2 -23.6 -24.0 0.95", "Ga 30 (4 O) 2.69 20.0 22.1 22.2 22.9 0.70", "Zn 70 (5 O) 2.77 27.1 22.1 22.4 22.2 0.64", "Ga 33 (4 O, was 5 O) 2.81 17.2 20.1 20.4 20.7 0.61", "O 94 (Ga2Zn) 2.85 5.84 5.99 5.63 6.17 0.18", "O 79 (Ga2Zn) 2.85 5.17 5.39 5.09 5.53 0.58", "O 105 (Ga2Zn) 3.02 3.41 3.62 3.41 3.76 0.62", "O 155 (InGa2Zn) 3.16 2.73 -2.71 -2.54 -2.92 0.83", "O 152 (Zn4) 3.32 3.16 3.05 2.92 3.14 0.82", "Zn 71 (4 O) 3.35 -21.5 -20.1 -20.4 -21.1 0.65", "O 160 (GaZn3) 3.41 2.67 3.00 2.85 3.10 0.81", "O 135 (Zn4) 3.55 -2.64 2.29 2.21 2.34 0.33", "O 140 (GaZn2) 3.66 4.42 4.71 4.27 4.94 0.42", "Ga 27 (4 O) 3.87 -9.0 -8.3 -8.3 -8.6 0.97", "O 153 (GaZn2) 3.89 4.42 4.24 3.93 4.43 0.84", "Ga 20 (4 O) 3.97 10.5 13.0 13.0 13.7 0.57", "Zn 63 (4 O) 3.97 14.0 12.8 12.9 13.1 0.80"]}, "run_times": ["r²SCAN ground state, with core levels and field gradients, in VASP, 2 runs (162 to 163 atoms): 509 to 724 s each on 16 vCPUs (AMD EPYC, Intel Xeon).", "LAK ground state, with core levels and field gradients, in VASP (163 atoms): 806 s on 16 vCPUs (Intel Xeon).", "HSE06 ground state, with core levels and field gradients, in VASP (163 atoms): 2,650 s on 16 vCPUs (AMD EPYC)."]}